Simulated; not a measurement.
{"formula": "La8PdAg2", "space_group": "C2/m", "property": "electric field gradients and quadrupole couplings", "method": {"name": "r²SCAN", "program": "our DFT code", "known_error": "In our tests on 74 crystals, 83 quadrupole couplings of various elements lay typically 10% from the measured ones, and within 25% four times in five, though small ones can be far off."}, "notes": ["The gradients are for atoms at rest. Vzz is the tensor's principal value of largest size. A coupling is the size of eQVzz/h, for the isotope's tabulated quadrupole moment Q (Stone, IAEA, INDC(NDS)-0833, 2021). A site's number counts its element's sites in the structure's order.", "The gradient at Pd is what is left of large parts that cancel. In our repeats of gradients over 0.3 × 10²¹ V/m² that passed our other checks, our DFT code's and VASP's sizes differed by over a quarter at 3 of 36 sites of Pd and 12 of 55 of Pt."], "caution": "Some of these results are doubtful; see the notes after them.", "structure": {"cell": {"a": 19.197, "b": 5.398, "c": 7.061, "beta": 109.99}, "sites": [["La", "4i", 0.0896, 0, 0.46], ["La", "4i", 0.1679, 0, 0.0129], ["La", "4i", 0.2969, 0, 0.6666], ["La", "4i", 0.4798, 0, 0.2032], ["Pd", "2a", 0, 0, 0], ["Ag", "4i", 0.331, 0, 0.2661]], "relaxed_in": "r²SCAN", "starting_structure": "a calculated one from the Alexandria database"}, "values": {"sites": {"La1": {"Vzz_1e21_V_per_m2": 5.43, "asymmetry": 0.89, "Vzz_axis": "along a", "isotope": "139La", "quadrupole_coupling_size_MHz": 27.0, "highest_NQR_line_MHz": 5.3}, "La2": {"Vzz_1e21_V_per_m2": -12.1, "asymmetry": 0.23, "Vzz_axis": "along a (towards a neighbouring Pd)", "isotope": "139La", "quadrupole_coupling_size_MHz": 60.4, "highest_NQR_line_MHz": 12.9}, "La3": {"Vzz_1e21_V_per_m2": 10.3, "asymmetry": 0.45, "Vzz_axis": "along b", "isotope": "139La", "quadrupole_coupling_size_MHz": 51.3, "highest_NQR_line_MHz": 10.8}, "La4": {"Vzz_1e21_V_per_m2": 3.64, "asymmetry": 0.76, "Vzz_axis": "at 89° to its shortest bond (to Ag)", "isotope": "139La", "quadrupole_coupling_size_MHz": 18.1, "highest_NQR_line_MHz": 3.64}, "Pd": {"Vzz_1e21_V_per_m2": -2.59, "asymmetry": 0.06, "isotope": "105Pd", "quadrupole_coupling_size_MHz": 41.3, "highest_NQR_line_MHz": 12.4}, "Ag": {"Vzz_1e21_V_per_m2": 9.15, "asymmetry": 0.43}}}, "ground_state": {"method": "r²SCAN", "program": "our DFT code", "energy_above_hull_meV_per_atom": 25, "magnetic_order": "none"}, "notes_on_the_results": {"notes": ["At Pd and Ag, a coarser mesh of k-points may change the gradient by up to a quarter, or by 0.04 × 10²¹ V/m² where it is small.", "Where the asymmetry is near 1, Vzz's sign and axis say little."]}, "run_times": {"this_property": ["Our DFT code, r²SCAN single point with electric field gradients, 2 runs (11 atoms): 28 s (288 k-points) and 49 s (576 k-points) on 16 vCPUs (Intel Xeon)."]}}